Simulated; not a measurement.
{"material": "amorphous Ni₅₀Ti₅₀", "nominal_atomic_percent": {"Ni": 50, "Ti": 50}, "how_its_cells_were_made": "The learned potential PET-MAD-S 1.6 cooled 6 melts of about 100 atoms (starting temperature 1600 to 1700 K) at 13 to 14 K/ps, with its pressure corrected to DFT's, to 45% of their starting temperature, and then to 300 K in a few ps. VASP, in r²SCAN at one k-point, without spin, then relaxed each glass's atoms and volume at 0 K. So fast a quench leaves more disorder than a real glass has, and the composition may really crystallise or unmix.", "cell": "Number 5 of 6. One cell's values scatter about the glass's.", "atoms_in_the_cell": {"Ni": 50, "Ti": 50}, "structure": {"method": "A learned potential's quench, relaxed in r²SCAN by VASP.", "cubic_cell_side_angstrom": 11.064, "positions_angstrom": {"Ni": [[6.5, 4.23, 0.41], [7.64, 2.68, 9.66], [1.57, 0.88, 9.29], [9.44, 4.93, 2.53], [3.23, 0.67, 5.44], [7.08, 9.64, 9.6], [2.41, 8.22, 7.87], [10.63, 9.73, 2.02], [5.1, 2.45, 10.78], [10.49, 3.02, 6.9], [6.58, 8.1, 5.1], [5.92, 10.31, 7.47], [10.81, 6.5, 4.62], [2.72, 7.12, 10.16], [5.57, 6.33, 8.27], [5.51, 6.04, 2.03], [3.28, 10.27, 3.34], [10.73, 10.51, 10.33], [0.64, 6.12, 8.71], [2.44, 6.97, 5.69], [9.43, 0.18, 3.73], [6.99, 8.24, 7.61], [3.73, 11.05, 10.38], [0.6, 10.16, 7.74], [9.82, 5.6, 6.8], [4.86, 10.07, 5.24], [0.11, 2.26, 10.79], [9.79, 7.47, 2.22], [8.42, 0.42, 10.12], [10.95, 8.27, 9.33], [3.76, 1.96, 8.83], [6.92, 3.86, 5.42], [8.3, 1.78, 5.28], [10.02, 6.21, 10.91], [3.43, 4.31, 10.24], [5.85, 5.83, 4.36], [8.91, 7.94, 6.1], [4.87, 3.47, 4.28], [4.7, 1.17, 3.72], [6.9, 7.39, 9.99], [7.13, 2.02, 1.06], [5.78, 9.96, 3.04], [7.08, 10.63, 0.9], [8.96, 2.51, 2.93], [2.72, 1.42, 2.3], [7.62, 5.11, 9.49], [7.81, 0.84, 7.62], [2.19, 3.9, 1.86], [10.79, 2.06, 4.67], [0.61, 4.24, 3.92]], "Ti": [[4.57, 8.0, 6.62], [8.98, 8.91, 0.02], [7.89, 6.28, 0.92], [9.35, 0.61, 1.21], [6.99, 1.13, 3.3], [2.65, 2.21, 0.03], [2.01, 9.57, 9.73], [2.14, 9.5, 5.63], [3.02, 6.36, 1.44], [9.12, 9.77, 8.18], [8.94, 7.05, 8.73], [2.94, 5.44, 3.94], [0.2, 7.72, 6.85], [5.09, 6.02, 10.67], [0.74, 8.0, 0.57], [9.36, 4.16, 4.86], [1.67, 8.09, 3.24], [4.68, 5.04, 6.12], [3.64, 10.85, 7.69], [1.13, 4.74, 6.24], [0.26, 2.47, 2.21], [6.05, 8.42, 1.04], [6.0, 0.73, 9.42], [1.4, 3.34, 8.75], [3.4, 9.06, 1.16], [4.8, 8.75, 9.43], [3.03, 5.79, 8.15], [10.15, 1.42, 8.81], [4.52, 7.88, 3.66], [9.94, 4.45, 8.98], [9.07, 3.55, 0.46], [0.51, 5.82, 2.25], [0.98, 0.03, 3.73], [4.86, 0.47, 1.35], [10.0, 0.21, 6.13], [3.3, 3.05, 6.88], [8.12, 3.19, 7.36], [4.54, 3.45, 1.93], [7.08, 4.14, 2.84], [1.08, 4.93, 10.84], [5.71, 1.69, 6.18], [7.3, 5.98, 6.63], [7.47, 10.24, 5.54], [2.42, 2.64, 4.29], [8.07, 9.35, 2.78], [1.33, 10.98, 0.96], [8.14, 6.68, 3.91], [10.29, 8.92, 4.38], [5.53, 3.82, 8.62], [1.29, 1.31, 6.69]]}}, "density": {"method": "The volume that VASP's r²SCAN gave after the learned potential's quench.", "known_error": "Against 31 measured amorphous metals it was 3% high on average, and its root-mean-square error in a change was 9%.", "g_per_cm3": 6.53}, "resistivity": {"method": "Calculated by the Kubo–Greenwood formula, in r²SCAN without spin, by our plane-wave PAW DFT code, at 500 eV on a shifted 3×3×3 mesh. The formula's delta function is broadened to a half-width of 0.1 eV at 1/e of its height. The conductivity is averaged over the axes. The structure is VASP's relaxed one, with no thermal motion, so the temperature enters only by the Fermi function. Spin–orbit coupling, localisation beyond the cell, and a real sample's impurities, voids and surfaces are left out.", "known_error": "It narrowly missed our bar on 93 measured amorphous metals with under 40% of Mn, Fe and Co. It was about 10% low on average, and the root-mean-square error of the logarithm was 26% (32% among films), against 53% for one constant. By a split made afterwards, the 71 that are based on transition metals give 21% against 28%, with 83% of clearly different pairs in the right order, where our bar is 85%. All ten that measure over 300 µΩ cm came out at 0.4 to 0.7 of that. Only one of the 93 held nitrogen, and none was a boride or phosphide of an early transition metal.", "at_300_k_microohm_cm": 201.0, "at_other_broadenings_microohm_cm": {"0.05 eV": 213.0, "0.2 eV": 197.0, "0.4 eV": 181.0}, "notes_on_the_results": {"cautions": ["The ten checked alloys that were calculated at over 200 µΩ cm came out at 0.5 to 1.4 of their measured values, and mostly too low."]}}, "density_of_states": {"method": "Our sums over the same levels, in r²SCAN without spin, by our plane-wave PAW DFT code, each broadened by exp(−x²/s²) with s = 0.15 eV, and counting both spins.", "known_error": "It wasn't checked against measurements. A measured Sommerfeld coefficient is larger than the bare one, by the electrons' coupling to vibrations and spins.", "at_the_fermi_level_per_ev_and_atom": 0.89}, "run_times": ["r²SCAN ground state and Kubo–Greenwood sums in our DFT code (100 atoms): 324 s on 16 vCPUs (AMD EPYC)."]}